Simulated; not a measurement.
{"formula": "Sc4Rh7Ge6", "space_group": "Im-3m", "property": "Bader charges", "method": {"name": "r²SCAN, with Bader's analysis of the density", "program": "our DFT code", "known_error": "In our tests on over 100 crystals, our DFT code's and VASP's mean charges of an element differed by 0.01 e in the median, and by about 0.3 e at most, in perchlorates, where our DFT code's match a calculation with all the electrons."}, "notes": ["Sites are numbered by element in the order of the structure's list, and are given only where an element's atoms differ by 0.05 e or more.", "A Bader charge is not an oxidation state: in a salt it's usually smaller, and in an alloy it also counts how the atoms share the space.", "Our own script averages the atoms' charges, and gives any maximum of the density on a bond between two like atoms of a non-metal or metalloid to those atoms.", "Electrons between the atoms, as in an electride, count as an atom's unless the density has a maximum there."], "values": {"mean_charges_e": {"Sc": 1.67, "Rh": -0.8, "Ge": -0.18}, "charges_of_unlike_sites_e": {"Rh1": -0.69, "Rh2": -0.82}, "mean_basin_volumes_Å3": {"Sc": 10.4, "Rh": 18.1, "Ge": 16.6}}, "structure": {"cell": {"a": 8.122}, "sites": [["Sc", "8c", 0.25, 0.25, 0.25], ["Rh", "2a", 0, 0, 0], ["Rh", "12d", 0.25, 0, 0.5], ["Ge", "12e", 0.3152, 0, 0]], "relaxed_in": "r²SCAN", "starting_structure": "a calculated one from the Materials Project"}, "ground_state": {"method": "r²SCAN", "program": "our DFT code", "energy_above_hull_meV_per_atom": 0, "magnetic_order": "none"}, "run_times": {"this_property": ["Our DFT code, r²SCAN single point with Bader charges (17 atoms, 7×7×7 k-mesh): 34 s on 4 vCPUs (AMD EPYC)."]}}